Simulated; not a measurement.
{"property": "hyperfine couplings of a paramagnetic defect, as ESR and ENDOR would see them", "host": "wurtzite GaN", "formula": "GaN", "defect": "Cd on a site of Ga next to In on a site of Ga", "symbol": "Cd_Ga–In_Ga", "charge": 0, "spin_S": "1/2", "method": "Every coupling is calculated by DFT, and not measured, in the plane-wave PAW program VASP 6.6.1 (a patched build), with the tensors as in Szász, Hornos, Marsman and Gali (Phys. Rev. B 88, 075202). Each is under its method's name: the screened hybrid HSE06; DD-PBE0, an unscreened hybrid with a share of 1/ε∞ = 0.184 of exact exchange (with ε∞ from r²SCAN in our DFT code); the meta-GGA r²SCAN; or the GGA PBEsol. With less exact exchange a trapped carrier tends to spread further. The cell has 156 sites, on r²SCAN's lattice from our DFT code, with the Γ point alone, a cutoff of 405 eV and the PAW files Cd_GW, Ga_d_GW, In_d and N. The starting structure and the spin came from an earlier search over sites, shapes and spins, in r²SCAN and HSE06 in our DFT code. HSE06 relaxed it at that spin, aiming at forces under 0.05 eV/Å. Each method was then made self-consistent at that one structure and spin, from HSE06's orbitals. To show the one k-point's error, which is probably smaller in the hybrids, PBEsol was also run on a 2×2×2 Monkhorst–Pack mesh. The contact term includes VASP's perturbative term for the core's polarisation at N, which VASP finds with a GGA's potential in every method. It leaves out the frozen core's polarisation at Cd, Ga and In. The calculation is scalar-relativistic, with no spin–orbit coupling, and so has no g shift and no orbital term. It has no vibrations either. Nuclear spins, moments and abundances are from EasySpin's table, after Stone (IAEA INDC(NDS)-0658 and 0650).", "lab_check": "For nuclei other than transition-metal guests' own, the method passed its check against 73 measured couplings of 45 centres: HSE06's median error in a coupling's size was 7%, with 65 within 30%. DD-PBE0's was 7%, r²SCAN's 10% and PBEsol's 19%. HSE06's median error in 16 measured quadrupole couplings' sizes was 8%, and 58 of 71 centres had the point group of their source's model. Signs weren't checked, and many of the measured values were read from abstracts or from others' tables. Another 8 measured centres have no finished calculation.", "known_error": "In tests in HSE06 on a few centres, the largest coupling of the atom with the most spin changed by up to 7% in a cell twice as large (5 centres, in SiC, AlN, Si₃N₄ and HfO₂), by up to 3% with a higher cutoff and finer grids (9 centres), and by under 1% when relaxed further (10). In the first two of those tests, weaker couplings changed by up to 11% and 6%. All of those were at the Γ point. For five more centres in smaller cells of InGaZnO₄, In₂O₃ and ZnO, three of them at a mean-value point, the higher cutoff and finer grids changed none by over 4%. In narrower gaps the spin reaches further, and the errors are larger: for Se⁺ in Si, in PBEsol, 512 sites on a mesh changed the nearest Si's coupling by about 20%, and a weaker one by over a factor of two. Each PAW file was tested on a few small radicals or free ions, against all-electron X2C in PySCF in the same functional, with the coupling's operator by our own code. Each isotope below has VASP's error in a for the worst test with s-like spin, and for the worst with pure p or d spin, whose a comes from polarisation alone, where there was such a test. Those errors are percentages of the all-electron HSE06 value, and a positive one lies on the side away from zero. With p or d spin, much of r²SCAN's and PBEsol's difference from HSE06 in a is this error in the core's treatment, so b and the atoms' spins compare the functionals more fairly. The field gradients weren't tested in that way. Quadrupole couplings of B, Zn, Ga, Ge and In may be somewhat off. Searching 61 defects again, with three times the random moves, found a lower state at 7 of their 183 stable charges (4%).", "definitions": "Couplings are for H = S·A·I, with the state's whole spin S, and include the sign of the isotope's magnetic moment. The isotropic part a is the contact term. The axial part b is half of the dipolar principal value of largest size, so an axial tensor has a + 2b along its axis and a − b across it. At g = 2, 28.0 MHz splits a line by 1 mT. Vzz is the electric field gradient's principal value of largest size, and η is |Vxx − Vyy|/|Vzz|. In the methods other than HSE06, b and Vzz are from the principal values whose axes lie nearest to HSE06's. An atom's spin is the net spin, in electrons, of all the space that is nearer to it than to any other atom, so a vacancy's is shared among its neighbours. The parts by angular momentum are those within its PAW sphere, which misses much of a diffuse orbital and can take in some of a neighbour's. Places are in Å from the defect's middle. They and the axes are in the Cartesian frame of the primitive cell below. A small v is a vacancy.", "structure_in_HSE06": {"in_words": "One Cd lies on a 4-fold site of Ga, with 4 N at 2.14 to 2.25 Å. One In lies on a 4-fold site of Ga, with 4 N at 2.10 to 2.11 Å. Those two atoms are 3.19 Å apart.", "atoms_as_element_x_y_z_spin": ["Cd -0.82 0.47 1.28 0.04", "In 0.82 -0.47 -1.28 0.00", "N 2.54 0.52 -1.97 0.01", "N 0.81 -2.46 -1.97 0.01", "N 0.99 -0.57 0.81 0.15", "N -0.92 0.53 -1.94 0.00", "N -2.56 -0.57 0.62 0.03", "N -0.78 2.51 0.62 0.03", "N -0.77 0.44 3.53 0.53"]}, "spin_on_all_atoms_by_element": {"HSE06": {"Cd": 0.04, "Ga": -0.03, "In": 0.0, "N": 0.99}, "DD-PBE0": {"Cd": 0.04, "Ga": -0.03, "In": 0.0, "N": 0.98}, "r²SCAN": {"Cd": 0.04, "Ga": -0.03, "In": 0.0, "N": 0.99}, "PBEsol": {"Cd": 0.04, "Ga": 0.0, "In": 0.0, "N": 0.95}, "PBEsol on the mesh": {"Cd": 0.05, "Ga": 0.01, "In": 0.0, "N": 0.94}}, "isotopes": {"¹¹¹Cd": {"I": "1/2", "γ/2π_MHz/T": -9.069, "natural_abundance_percent": 12.8, "tests_on_radicals": {"with s-like spin": {"all_electron_a_in_HSE06_MHz": -3658, "VASP's_error_percent": {"HSE06": -2, "r²SCAN": -4, "PBEsol": 2}}, "VASP's_error_in_b_in_HSE06_percent": 3}}, "¹¹⁵In": {"I": "9/2", "γ/2π_MHz/T": 9.386, "Q_barn": 0.77, "natural_abundance_percent": 95.71, "tests_on_radicals": {"with s-like spin": {"all_electron_a_in_HSE06_MHz": 3007, "VASP's_error_percent": {"HSE06": -3, "r²SCAN": 0, "PBEsol": 1}}, "with pure p spin": {"all_electron_a_in_HSE06_MHz": -489, "VASP's_error_percent": {"HSE06": -3, "r²SCAN": 2, "PBEsol": -2}}, "VASP's_error_in_b_in_HSE06_percent": 0}}, "⁶⁹Ga": {"I": "3/2", "γ/2π_MHz/T": 10.248, "Q_barn": 0.171, "natural_abundance_percent": 60.108, "tests_on_radicals": {"with s-like spin": {"all_electron_a_in_HSE06_MHz": 1783, "VASP's_error_percent": {"HSE06": -1, "r²SCAN": -3, "PBEsol": 0}}, "with pure p spin": {"all_electron_a_in_HSE06_MHz": -310, "VASP's_error_percent": {"HSE06": 22, "r²SCAN": 31, "PBEsol": 5}}, "VASP's_error_in_b_in_HSE06_percent": -2}}, "¹⁴N": {"I": "1", "γ/2π_MHz/T": 3.078, "Q_barn": 0.02044, "natural_abundance_percent": 99.632, "tests_on_radicals": {"with s-like spin": {"all_electron_a_in_HSE06_MHz": 127, "VASP's_error_percent": {"HSE06": 2, "r²SCAN": 13, "PBEsol": 5}}, "with pure p spin": {"all_electron_a_in_HSE06_MHz": 26.2, "VASP's_error_percent": {"HSE06": 6, "r²SCAN": 67, "PBEsol": 22}}, "VASP's_error_in_b_in_HSE06_percent": 3}}}, "about_the_shells": "No symmetry was imposed on the runs. The approximate point group has those of the crystal's operations that keep the nearby atoms within 0.07 Å (0.2 Å in a flexible network, if its bonds match), and the main spins and their couplings within 15%, in HSE06 or on a mesh if one was run. Spins and tensors are averaged over it, since the supercell and its k-point often have less symmetry than the defect. Where they split like nuclei by more than that, the group found is too low. A shell is the nuclei of one element that lie about as far from the defect's middle and whose principal values match within about 5% of the largest, by symmetry or by chance. Its values are their mean, and its place, neighbours and axis are those of one of them. Only the defect's own atoms, those with the most spin and the most strongly coupled are given, and none that lies nearly as close to the defect's image in the next cell. The values are for one frozen structure, whose spin can be gathered on fewer atoms than ESR finds. A real centre that hops or tunnels between like distortions shows their average, and one on another of the host's sites may differ.", "approximate_point_group": "Cs", "shells": [{"nucleus": "¹¹¹Cd", "count": 1, "role": "the defect's own", "place_Å": "-0.82 0.47 1.28", "from_the_nearest_atom_with_the_most_spin_Å": 2.25, "neighbours": "4 N at 2.14 to 2.25 Å", "spin_on_each_atom": {"HSE06": 0.043, "DD-PBE0": 0.044, "r²SCAN": 0.039, "PBEsol": 0.04, "PBEsol on the mesh": 0.046}, "spin_in_its_sphere_in_HSE06": {"s": -0.017, "p": 0.022, "d": 0.046, "f": 0.003}, "isotropic_a_MHz": {"HSE06": 443, "DD-PBE0": 380, "r²SCAN": 274, "PBEsol": 138, "PBEsol on the mesh": 156}, "axial_b_MHz": {"HSE06": -48.0, "DD-PBE0": -44.2, "r²SCAN": -34.3, "PBEsol": -28.2, "PBEsol on the mesh": -29.5}, "principal_values_in_HSE06_MHz": [501, 482, 348], "axis_of_b_in_HSE06": "-0.18 0.10 0.98"}, {"nucleus": "¹¹⁵In", "count": 1, "role": "the defect's own", "place_Å": "0.82 -0.47 -1.28", "from_the_nearest_atom_with_the_most_spin_Å": 5.15, "neighbours": "4 N at 2.10 to 2.11 Å", "spin_on_each_atom": {"HSE06": 0.002, "DD-PBE0": 0.002, "r²SCAN": 0.002, "PBEsol": 0.004, "PBEsol on the mesh": 0.004}, "spin_in_its_sphere_in_HSE06": {"s": -0.003, "p": 0.002, "d": 0.004}, "isotropic_a_MHz": {"HSE06": -74.2, "DD-PBE0": -77.0, "r²SCAN": -83.9, "PBEsol": -53.4, "PBEsol on the mesh": -52.8}, "axial_b_MHz": {"HSE06": 5.38, "DD-PBE0": 5.94, "r²SCAN": 5.28, "PBEsol": 5.02, "PBEsol on the mesh": 4.75}, "principal_values_in_HSE06_MHz": [-79.7, -79.4, -63.4], "axis_of_b_in_HSE06": "0.15 -0.09 0.98", "quadrupole_coupling_eQVzz/h_MHz": {"HSE06": 47.7, "DD-PBE0": 49.2, "r²SCAN": 45.9, "PBEsol": 42.9, "PBEsol on the mesh": 45.7}, "η_in_HSE06": 0.49}, {"nucleus": "⁶⁹Ga", "count": 2, "place_Å": "-0.78 2.35 3.93", "from_the_nearest_atom_with_the_most_spin_Å": 1.95, "neighbours": "4 N at 1.93 to 1.95 Å", "spin_on_each_atom": {"HSE06": -0.005, "DD-PBE0": -0.004, "r²SCAN": -0.004, "PBEsol": 0.0, "PBEsol on the mesh": 0.0}, "spin_in_its_sphere_in_HSE06": {"s": -0.005, "p": -0.007, "d": 0.007}, "isotropic_a_MHz": {"HSE06": -83.3, "DD-PBE0": -75.2, "r²SCAN": -69.5, "PBEsol": -42.4, "PBEsol on the mesh": -43.5}, "axial_b_MHz": {"HSE06": 1.26, "DD-PBE0": 1.43, "r²SCAN": 1.41, "PBEsol": 1.47, "PBEsol on the mesh": 1.38}, "principal_values_in_HSE06_MHz": [-84.9, -84.2, -80.8], "axis_of_b_in_HSE06": "0.06 0.66 0.75", "quadrupole_coupling_eQVzz/h_MHz": {"HSE06": 14.1, "DD-PBE0": 13.1, "r²SCAN": 11.4, "PBEsol": 10.1, "PBEsol on the mesh": 10.3}, "η_in_HSE06": 0.05}, {"nucleus": "⁶⁹Ga", "count": 1, "place_Å": "0.87 -0.51 3.93", "from_the_nearest_atom_with_the_most_spin_Å": 1.94, "neighbours": "4 N at 1.93 to 1.95 Å", "spin_on_each_atom": {"HSE06": -0.008, "DD-PBE0": -0.007, "r²SCAN": -0.006, "PBEsol": -0.002, "PBEsol on the mesh": -0.002}, "spin_in_its_sphere_in_HSE06": {"s": -0.004, "p": -0.009, "d": 0.005}, "isotropic_a_MHz": {"HSE06": -74.3, "DD-PBE0": -67.0, "r²SCAN": -61.7, "PBEsol": -39.3, "PBEsol on the mesh": -40.2}, "axial_b_MHz": {"HSE06": -0.85, "DD-PBE0": -0.9, "r²SCAN": -1.28, "PBEsol": -1.03, "PBEsol on the mesh": -0.85}, "principal_values_in_HSE06_MHz": [-76.0, -74.0, -72.9], "axis_of_b_in_HSE06": "0.85 -0.49 -0.17", "quadrupole_coupling_eQVzz/h_MHz": {"HSE06": 12.2, "DD-PBE0": 11.5, "r²SCAN": 10.2, "PBEsol": 9.1, "PBEsol on the mesh": 9.24}, "η_in_HSE06": 0.12}, {"nucleus": "¹⁴N", "count": 1, "role": "the one with the most spin in HSE06", "place_Å": "-0.77 0.44 3.53", "neighbours": "3 Ga at 1.94 to 1.95 Å and 1 Cd at 2.25 Å", "spin_on_each_atom": {"HSE06": 0.534, "DD-PBE0": 0.472, "r²SCAN": 0.367, "PBEsol": 0.262, "PBEsol on the mesh": 0.282}, "spin_in_its_sphere_in_HSE06": {"s": 0.014, "p": 0.364}, "isotropic_a_MHz": {"HSE06": 20.3, "DD-PBE0": 16.8, "r²SCAN": 24.7, "PBEsol": 8.21, "PBEsol on the mesh": 8.84}, "core's_part_of_a_in_HSE06_MHz": -26.7, "axial_b_MHz": {"HSE06": 26.1, "DD-PBE0": 23.2, "r²SCAN": 18.2, "PBEsol": 12.5, "PBEsol on the mesh": 13.3}, "principal_values_in_HSE06_MHz": [72.4, -5.74, -5.73], "axis_of_b_in_HSE06": "-0.07 0.04 1.00", "quadrupole_coupling_eQVzz/h_MHz": {"HSE06": 3.48, "DD-PBE0": 2.96, "r²SCAN": 1.91, "PBEsol": 1.11, "PBEsol on the mesh": 1.25}, "η_in_HSE06": 0.0}, {"nucleus": "⁶⁹Ga", "count": 2, "place_Å": "2.48 0.46 1.36", "from_the_nearest_atom_with_the_most_spin_Å": 3.91, "neighbours": "4 N at 1.89 to 1.95 Å", "spin_on_each_atom": {"HSE06": -0.002, "DD-PBE0": -0.002, "r²SCAN": -0.002, "PBEsol": 0.0, "PBEsol on the mesh": 0.0}, "spin_in_its_sphere_in_HSE06": {"s": -0.001, "p": -0.003, "d": 0.002}, "isotropic_a_MHz": {"HSE06": -25.6, "DD-PBE0": -27.2, "r²SCAN": -32.9, "PBEsol": -24.5, "PBEsol on the mesh": -25.2}, "axial_b_MHz": {"HSE06": -0.44, "DD-PBE0": -0.58, "r²SCAN": -0.85, "PBEsol": -1.05, "PBEsol on the mesh": -0.86}, "principal_values_in_HSE06_MHz": [-26.4, -25.4, -24.8], "axis_of_b_in_HSE06": "0.22 0.97 -0.10", "quadrupole_coupling_eQVzz/h_MHz": {"HSE06": -8.84, "DD-PBE0": -8.82, "r²SCAN": -9.14, "PBEsol": -9.42, "PBEsol on the mesh": -8.98}, "η_in_HSE06": 0.63}, {"nucleus": "¹⁴N", "count": 1, "place_Å": "0.99 -0.57 0.81", "from_the_nearest_atom_with_the_most_spin_Å": 3.39, "neighbours": "2 Ga at 1.89 Å, 1 In at 2.11 Å and 1 Cd at 2.14 Å", "spin_on_each_atom": {"HSE06": 0.146, "DD-PBE0": 0.153, "r²SCAN": 0.147, "PBEsol": 0.131, "PBEsol on the mesh": 0.145}, "spin_in_its_sphere_in_HSE06": {"s": 0.005, "p": 0.103}, "isotropic_a_MHz": {"HSE06": 7.16, "DD-PBE0": 6.45, "r²SCAN": 10.1, "PBEsol": 4.51, "PBEsol on the mesh": 5.05}, "core's_part_of_a_in_HSE06_MHz": -7.66, "axial_b_MHz": {"HSE06": 7.48, "DD-PBE0": 7.79, "r²SCAN": 7.43, "PBEsol": 6.36, "PBEsol on the mesh": 6.78}, "principal_values_in_HSE06_MHz": [22.1, -0.38, -0.25], "axis_of_b_in_HSE06": "-0.60 0.35 0.72", "quadrupole_coupling_eQVzz/h_MHz": {"HSE06": 0.86, "DD-PBE0": 0.9, "r²SCAN": 0.77, "PBEsol": 0.64, "PBEsol on the mesh": 0.6}, "η_in_HSE06": 0.33}, {"nucleus": "⁶⁹Ga", "count": 2, "place_Å": "0.82 3.21 6.51", "from_the_nearest_atom_with_the_most_spin_Å": 4.36, "neighbours": "4 N at 1.94 to 1.95 Å", "spin_on_each_atom": {"HSE06": 0.0, "DD-PBE0": 0.0, "r²SCAN": 0.0, "PBEsol": 0.001, "PBEsol on the mesh": 0.001}, "spin_in_its_sphere_in_HSE06": {"s": -0.001, "d": 0.001}, "isotropic_a_MHz": {"HSE06": -10.7, "DD-PBE0": -10.8, "r²SCAN": -12.9, "PBEsol": -8.5, "PBEsol on the mesh": -7.57}, "axial_b_MHz": {"HSE06": 0.72, "DD-PBE0": 0.71, "r²SCAN": 0.56, "PBEsol": 0.52, "PBEsol on the mesh": 0.57}, "principal_values_in_HSE06_MHz": [-11.6, -11.3, -9.28], "axis_of_b_in_HSE06": "0.82 0.45 0.34", "quadrupole_coupling_eQVzz/h_MHz": {"HSE06": 2.5, "DD-PBE0": 2.45, "r²SCAN": 2.43, "PBEsol": 2.33, "PBEsol on the mesh": 2.31}, "η_in_HSE06": 0.79}], "agreement_between_methods": {"about": "Each is against HSE06. The overlap is 1 − Σ|s − s′|/Σ(|s| + |s′|) over all atoms, and is 1 where their spins are the same. The counts and the mean are over the shells above that have a principal value of 5 MHz or more in HSE06, and the mean is of the changes' sizes, in the principal value whose axis lies nearest to that of HSE06's largest.", "DD-PBE0": {"overlap_of_the_atoms'_spins": 0.94, "shells_with_the_same_sign_of_a": "8 of 8", "same_strongest_shell": true, "mean_change_in_the_largest_principal_value_percent": 7}, "r²SCAN": {"overlap_of_the_atoms'_spins": 0.83, "shells_with_the_same_sign_of_a": "8 of 8", "same_strongest_shell": true, "mean_change_in_the_largest_principal_value_percent": 20}, "PBEsol": {"overlap_of_the_atoms'_spins": 0.69, "shells_with_the_same_sign_of_a": "8 of 8", "same_strongest_shell": true, "mean_change_in_the_largest_principal_value_percent": 35}}, "host_crystal": {"space_group": "P6_3mc", "primitive_cell_Å": ["3.1839 0.0000 0.0000", "-1.5920 2.7574 0.0000", "0.0000 0.0000 5.1846"], "supercell_matrix": [[3, -1, 1], [-2, -3, 2], [1, -2, -2]], "nearest_image_Å": 12.6}, "run_times": ["a rough start in PBEsol or PBEsol+U, an HSE06 relaxation, and the couplings in HSE06 and then in the three other methods, and in PBEsol on a mesh, in VASP (156 atoms): 8,929 s on 32 vCPUs (AMD EPYC)."]}